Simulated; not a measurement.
{"formula": "La2Te4O11", "space_group": "C2/c", "property": "surface energy and band edges", "of": {"face": "(2 0 1)", "termination": "O, with Te at 0.12 Å beneath it as cut"}, "method": {"name": "r²SCAN on a slab, with HSE06 for the band edges that are marked so", "program": "dft", "known_error": "In our tests on ten faces, ionisation energies were on average 0.4 eV off in HSE06 and 0.8 in r²SCAN, and up to 1.1 and 1.7 too low (MgO), and seven faces' affinities 0.3 and 0.4 eV off on average, and up to 0.9 and 1.2; the surface energy is untested."}, "notes": ["The cut breaks 7.8 La–O (2.47 to 2.69 Å) and 2.0 Te–O (2.47 Å) bonds per nm², for the two new faces together.", "The slab is bare and stoichiometric. A learned potential (PET-OMat) chose its cut and starting positions, from which r²SCAN relaxed it, with its middle held. A reconstruction may have been missed.", "The values leave out spin–orbit coupling.", "The remaining notes are on the crystal's structure and ground state.", "The gap in r²SCAN is typically 20 to 30% too narrow, by our tests."], "caution": "Some of these results are doubtful; see the notes after them.", "structure": {"cell": {"a": 12.864, "b": 5.318, "c": 16.556, "beta": 105.32}, "sites": [["La", "8f", 0.1184, 0.2453, 0.038], ["Te", "8f", 0.1177, 0.2278, 0.7019], ["Te", "8f", 0.1324, 0.2203, 0.3723], ["O", "4e", 0, 0.651, 0.25], ["O", "8f", 0.0261, 0.0968, 0.6026], ["O", "8f", 0.075, 0.3754, 0.4527], ["O", "8f", 0.1443, 0.4508, 0.1717], ["O", "8f", 0.2066, 0.0389, 0.9411], ["O", "8f", 0.2513, 0.4281, 0.3722]], "relaxed_in": "r²SCAN", "starting_structure": "a measured one from the Crystallography Open Database", "slab": {"atoms": 102, "thickness_A": 16.0, "surface_cell": {"a": 5.32, "b": 19.46, "gamma": 82.1}}}, "values": {"surface_energy_J_per_m2": 0.47, "ionisation_energy_eV": 6.27, "electron_affinity_eV": 2.4, "ionisation_energy_hse06_eV": 6.82, "electron_affinity_hse06_eV": 2.12, "gap_at_face_eV": 3.87, "tensile_surface_stress_averaged_over_directions_N_per_m": 0.0, "outer_atoms_move_out_from_slab_middle_A": {"O": 0.05}}, "ground_state": {"method": "r²SCAN", "program": "dft", "energy_above_hull_meV_per_atom": 0, "magnetic_order": "none"}, "notes_on_the_results": {"notes": ["Relaxing moves O atoms by up to 1.6 Å, so the values are of a face that has rearranged, and may no longer end as it was cut."]}, "run_times": {"this_property": ["The learned potential PET-OMat, first guess at the structure, which DFT may not use (34 atoms): 12 s on 4 vCPUs (AMD EPYC).", "The learned potential PET-OMat, screening and relaxations of candidate slabs, 3 runs (at most 128 atoms): from 2.8 min (1 face) to 13 min (13 faces) on 16 vCPUs (AMD EPYC), summing to 20 min.", "r²SCAN relaxation in a fixed cell, 6 runs (cell with vacuum): from 57 s (68 atoms, 4 k-points, 9 steps) to 3.9 min (136 atoms, 8 k-points, 9 steps) on 16 vCPUs, summing to 10 min.", "r²SCAN single point, 11 runs: from 15 s (68 atoms, 3 k-points, cell with vacuum) to 2.8 min (136 atoms, 8 k-points, cell with vacuum) on 16 vCPUs, summing to 10 min.", "r²SCAN single point (34 atoms, 24 k-points): 20 s on 4 vCPUs (AMD EPYC).", "r²SCAN single point with band energies, 3 runs (cell with vacuum): from 3.8 min (102 atoms, 8 k-points, bands at 14 k-points) to 11 min (136 atoms, 8 k-points, bands at 18 k-points) on 16 vCPUs (Intel Xeon), summing to 21 min.", "r²SCAN single point with band energies, 2 runs (34 atoms, bands at 1 k-point): 17 s (12 k-points) and 18 s (15 k-points) on 4 vCPUs (Intel Xeon).", "HSE06 single point with band energies (34 atoms, 12 k-points, bands at 3 k-points): 70 s on 16 vCPUs (Intel Xeon).", "HSE06 single point, 3 runs (3 k-points, cell with vacuum): from 1.9 min (68 atoms) to 5.1 min (102 atoms) on 16 vCPUs (Intel Xeon), summing to 9.7 min.", "Together these used 19 vCPU-hours.", "These runs were for 3 cuts of its faces together."]}}